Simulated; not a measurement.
{"formula": "AgGaS2", "space_group": "Pna2_1", "property": "point defect", "of": {"defect": "Ga on Ag's site"}, "method": {"name": "r²SCAN supercell at one k-point, searched from several starting structures in PBEsol, corrected for its size, and set against HSE06's band edges", "program": "VASP 6.6.1, with our DFT code for the band edges and the permittivity, and pydefect 0.10.1 for the correction"}, "notes": ["Charges from +2 to 0 were calculated, in a supercell of 64 atoms whose images lie 12.3 Å apart. There, at one mean-value k-point, away from Γ, VASP relaxed twelve defect structures with PBEsol, and then, with r²SCAN, the best at each charge that the defect held. A relaxation stops, often at its first step in the second functional, once it is predicted to gain under 4 meV more in the first or 8 meV in the second, and that gain is counted. One that runs out of steps may have up to 50 meV left. The size correction (after Kumagai and Oba) uses a static permittivity of 8.7 to 9.1 by axis.", "Only the nearest neighbours are listed, so longer bonds may be left out.", "The remaining notes are on the crystal's structure and ground state.", "r²SCAN puts Cu's and Ag's filled d levels too high, so such a compound's gap is typically 0.6 to 1.1 eV too narrow, and can close."], "caution": "Some of these results are doubtful; see the notes after them.", "values": {"host_band_gap_eV": 2.38, "stable_charges": [2, 0], "further_charges_may_be_stable": true, "transition_levels": [{"charges": "+2/0", "above_valence_band_eV": 1.46, "below_conduction_band_eV": 0.92}], "formation_energy_with_fermi_level_at_valence_band_top_eV": {"+2": -1.41, "+1": 0.06, "0": 1.51}, "formation_energy_with_fermi_level_in_mid_gap_eV": 0.97, "growth_for_these_energies": {"favours_the_defect": "most", "chemical_potentials_from_elements_at_0_K_eV": {"Ga": -0.58, "Ag": 0.0}, "in_equilibrium_with": ["solid GaS from the Materials Project"]}, "opposite_growth": {"chemical_potentials_from_elements_at_0_K_eV": {"Ga": -2.28, "Ag": -0.17}, "in_equilibrium_with": ["solid Ag₉GaS₆ (structure by analogy)", "solid AgS₂ (structure by analogy)"], "adds_to_formation_energy_eV": 1.53}, "capture_of_a_carrier": {"charge_before": 0, "captures": "hole", "zero_phonon_line_eV": 1.45, "relaxation_energy_eV": 0.79, "mean_phonon_energy_meV": 18, "huang_rhys_factor": 43.8, "classical_barrier_to_nonradiative_capture_eV": 0.14, "emission_peak_if_radiative_eV": 0.66, "emission_width_at_300_K_eV": 0.49}}, "structure": {"cell": {"a": 6.631, "b": 8.043, "c": 6.478}, "sites": [["Ag", "4a", 0.0856, 0.1263, 0], ["Ga", "4a", 0.0689, 0.6261, 0.008], ["S", "4a", 0.0589, 0.6083, 0.6545], ["S", "4a", 0.1001, 0.1404, 0.6097]], "relaxed_in": "r²SCAN", "starting_structure": "a guess, made by putting other elements into another crystal's structure, and relaxing or resizing it with learned potentials"}, "ground_state": {"method": "r²SCAN", "program": "our DFT code", "energy_above_hull_meV_per_atom": 0, "magnetic_order": "none"}, "notes_on_the_results": {"notes": ["Aligned by the mean electrostatic potential, HSE06's valence-band top lies 0.48 eV below r²SCAN's, and its conduction-band bottom 0.22 eV above r²SCAN's, whose gap is 1.68 eV with the supercell's settings. Unless it is said below, a deep level stays put while those edges move, so its depth changes by that edge's shift.", "The level (+2/0) takes more than one electron at once, but there the charge +1 lies 0.02 eV higher, so near that a negative U isn't shown.", "At a charge of +2, it has 4 S at 2.31 to 2.35 Å, where Ag had 4 S at 2.53 to 2.57 Å. At a charge of 0, it has 3 S at 2.64 to 2.68 Å, 1 Ag at 2.95 Å and 1 Ga at 3.22 Å, where Ag had 4 S at 2.53 to 2.57 Å (of which 1 S is now 3.41 Å away), and lies 1.2 Å off the site.", "At a charge of 0 the defect can capture a hole from the valence-band top, which frees 1.45 eV. The atoms then move, by 10.1 amu^½ Å in mass-weighted distance, and give 0.79 eV to phonons, so the emission peaks at 0.66 eV. Of that relaxation, 0.04 eV is the correction for the cell's size, mostly for the ions' polarisation beyond it. The motion and its forces are only those within the cell. By the forces that set off that motion, the phonons' mean energy is 18 meV, and so the Huang–Rhys factor is 44. That makes the band 0.28 eV wide at half its height in the cold, and 0.49 eV at 300 K. The two states' parabolas cross 0.14 eV up, which is the classical barrier to capture without light. Any error in HSE06's gap passes into these energies. This capture is at the level (+1/0), 1.45 eV above the valence-band top and 0.94 eV below the conduction-band bottom. That isn't among the levels above, since the state at a charge of +1 misses being stable by 0.02 eV where it comes nearest. In that state, with one unpaired electron and 40% of the atoms' spin on one Ga, it has 4 S at 2.48 to 2.55 Å, where Ag had 4 S at 2.53 to 2.57 Å. Stiff modes rule the phonons' mean energy, so the Huang–Rhys factor is a lower bound. In our tests in GaN, this method's emission peaks were 0.15 to 0.9 eV too low.", "No run was made at a negative charge, since the search stops where PBEsol shows no level of the defect's own for more electrons, so such a state isn't ruled out.", "With the Fermi level less than 0.71 eV above the valence-band top its energy is below zero, so it would form until it had pushed the Fermi level back.", "Another form of this crystal is 3 meV per atom lower, so this one may be unstable to a distortion that this supercell can't hold."], "on_the_method": {"known_error": "This sort of defect wasn't checked systematically, but donors' levels deeper than 0.1 eV were 0.4 eV from measured ones on average, and anion vacancies' 0.6 eV; formation energies were 0.5 eV off for Schottky and Frenkel pairs, nearly all in halides, and a like calculation of neutral oxygen vacancies was 0.8 eV off."}}, "run_times": {"this_property": ["Our DFT code, r²SCAN single point (16 atoms, 36 k-points): 17 s on 4 vCPUs (AMD EPYC).", "Our DFT code, HSE06 single point with band energies (16 atoms, 36 k-points, bands at 1 k-point): 1.8 min on 16 vCPUs (AMD EPYC).", "Our DFT code, r²SCAN single point with band energies (16 atoms, 64 k-points, bands at 4 k-points): 21 s on 4 vCPUs (AMD EPYC).", "Our DFT code, r²SCAN DFPT Γ-point phonons, permittivity and Born charges with their ground state (16 atoms, 48 k-points, further k-points of its own for the field's response): 1.9 min on 16 vCPUs (AMD EPYC).", "pydefect, finite-size charge corrections, 11 runs: 2 s each on 4 vCPUs (Intel Xeon), summing to 22 s.", "Its runs, timed or not, include those on the perfect crystal, and any on an element, but not those behind its hull of competing phases."]}}